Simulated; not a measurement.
{"step": "Mo((CH3)3CN)2(NH)* → Mo((CH3)3CN)(NH)* + (CH3)3CN*", "face": "β-Mo₂N(001)", "about": "Part of a network of reactions for the thermal atomic layer deposition of Mo2N on itself. The slab was cut from the crystal at rev-vdW-DF2's lattice (a = 4.244, c = 7.987 Å), and is 10.3 Å thick, with its lowest 67% of atoms held and Mo and N outermost. In rev-vdW-DF2 it had the lowest surface energy of 12 endings with the film's own formula, of 8 low-index faces that aren't polar, each in its smallest cell. In rev-vdW-DF2's tests of this slab with Cl, CO and an adatom, a finer k-mesh than the energies' moved an energy of adsorption by up to 0.03 eV (1.3%), a wider cell (where the site was the same) by 0.01 eV (0.4%), and more held layers by 0.01 eV (0.6%), where the percentages are of those energies' mean size. In rev-vdW-DF2 3.5% of the bulk crystal's phonon modes are imaginary, down to 125i cm⁻¹, so it may distort, though this slab didn't. By that functional's static energies this ending would take up more N wherever the film is stable, so a lone fragment here binds to a face that would probably be partly covered. Vibrations are taken on a rigid slab, so by the reduced mass the stretch of a bond to one of its N, other than H's, can be a quarter or more too low. The film is taken to be this form of the crystal, though it may grow in another, or be amorphous.", "method": "Plane-wave PAW DFT in our DFT code. rev-vdW-DF2 made the structures and vibrations, from starts that learned potentials proposed, and r²SCAN+rVV10, optB88-vdW and RPBE are single points on those structures. optB88-vdW is close kin to rev-vdW-DF2, so their agreement shows little, and RPBE has no dispersion, so it binds large fragments too weakly. A star marks what is adsorbed. Each fragment is alone in its cell on a clean face, where a film that grows is crowded and rough. Energies are electronic, with no zero-point energy unless they say so. The slab is Mo108N54, with its lowest 108 atoms held, in a cell of 1.62 nm² by 27.5 Å, with a dipole correction. Its k-mesh is 2×2 shifted for structures and 2×2 shifted for energies, which are extrapolated from a Gaussian smearing of 0.2 eV. Each energy had a search for lower electronic states. rev-vdW-DF2's also tested for a magnet, and the other methods have spin only where it found one. Wavenumbers are with the slab held still, so by the reduced mass the stretch of a bond to one of its atoms is too low, by up to about half where that atom is much the lighter. Reactants and products are each at their lowest found, and apart, from runs that aren't among those timed here. Atoms count as bonded within 1.22 times the sum of their covalent radii plus 0.1 Å, and hollows of different stacking aren't told apart.", "search": "The learned potential PET-MAD began 18 scans and 40 guesses with the bonds half made, and refined the lowest, which it also tried at 24 other places. Another learned potential climbed from 32 copies of the lowest tops. DFT tried 3 of the lowest paths, and a lower one may exist. Moves between sites and conformers are taken to be faster than the step. One calculator jumped between all these structures, which is the likely cause of any warning on its trajectory's energy.", "known_errors": ["Against 15 barriers of small molecules on Ru, Rh, Ir and NiAl, derived from measurements (three are those of functionals that match molecular beams, one of them RPBE), the mean absolute error was 0.41 eV (46% of the mean size) in rev-vdW-DF2, 0.50 (55%) in r²SCAN+rVV10, 0.35 (39%) in optB88-vdW and 0.16 (18%) in RPBE. On average rev-vdW-DF2 put the 7 from the gas 0.56 eV (77%) too low, the 5 splittings on the surface 0.29 eV (31%) too low and the 3 recombinations 0.28 eV (22%) too high. In rev-vdW-DF2, 29 differences between them of over 0.2 eV (0.87 on average) were 58% off, and 86% had the right sign. So rev-vdW-DF2 missed our pass mark (0.2 eV and 25%, with differences under 50% off and 85% right in sign). RPBE met it. Trends between faces are barely tested. No measured case had a halogen, a precursor or a large ligand, or was on Mo or a silicide.", "In all 26 whole reactions that were checked against tabulated enthalpies (of metal halides, carbonyls and RuO₄), all four methods put the way from the gaseous precursor to the film too far uphill, by a mean 1.6 to 1.9 eV a molecule (47% to 57% of the mean size). Their spread doesn't show this error, and how it's shared among the steps is unknown.", "A random 162 steps were searched again on PET-MAD alone, about three times as hard and from another seed. In rev-vdW-DF2 its top was over 0.1 eV lower (about 14% of a typical barrier) in 24, and that much higher in 11. Only 10 of the lower ones were converged saddles that lead to the products, and those were at most 0.5 eV lower.", "As a test of the program alone, VASP made r²SCAN+rVV10 single points on the same structures for 1099 steps of smaller fragments without spin. Its barriers differed from our DFT code's by a mean 0.004 eV (0.6% of their mean size), and by at most 0.03."], "outcome": "The top is a saddle that was converged on DFT's forces, with a negative curvature along its mode. DFT relaxations from its two sides gave the structures before and after it. Those could stop at 0.05 eV/Å, so either may be a shelf and no true minimum.", "top_above_the_reactants_eV": {"rev-vdW-DF2": 1.14, "r²SCAN+rVV10": 1.2, "optB88-vdW": 1.08, "RPBE": 1.31, "range": "0.23 eV, 19% of their mean size (0.12 eV without RPBE)"}, "reaction_energy_eV": {"rev-vdW-DF2": -0.08, "r²SCAN+rVV10": 0.09, "optB88-vdW": -0.03, "RPBE": 0.0, "range": "0.17 eV, of values near zero (0.17 eV without RPBE)", "signs": "differ"}, "rates": {"about": "By transition-state theory, at kT/h over the highest in free energy of the top and the two sides, with no tunnelling, diffusion or count of equivalent paths. Where two fragments meet, a constant is per site, and is to be multiplied by both coverages. The adsorbate's atoms vibrate harmonically on a rigid slab, with imaginary modes and those under 50 cm⁻¹ raised to that, which understates the entropy of what is loosely bound.", "°C": [200, 300, 400], "forward": {"rev-vdW-DF2_zero_point_change_to_the_top_eV": -0.07, "rev-vdW-DF2_prefactor_over_the_top_at_300_°C_per_s": "3.3e+12", "log10_rate_constant_per_s": {"rev-vdW-DF2": [1.1, 3.1, 4.5], "r²SCAN+rVV10": [0.4, 2.5, 4.1], "optB88-vdW": [1.7, 3.6, 5.0], "RPBE": [-0.8, 1.6, 3.2], "range": [2.5, 2.0, 1.8], "range_without_RPBE": [1.3, 1.1, 0.9]}}, "backward": {"rev-vdW-DF2_zero_point_change_to_the_top_eV": -0.02, "rev-vdW-DF2_prefactor_over_the_top_at_300_°C_per_s": "8.9e+11", "log10_rate_constant_per_s": {"rev-vdW-DF2": [-0.7, 1.5, 3.0], "r²SCAN+rVV10": [0.4, 2.4, 3.8], "optB88-vdW": [0.4, 2.4, 3.8], "RPBE": [-1.7, 0.7, 2.3], "range": [2.1, 1.7, 1.5], "range_without_RPBE": [1.1, 0.9, 0.8]}}}, "in_rev-vdW-DF2": {"apart": {"Mo((CH3)3CN)2(NH)*": "Mo to 4 Mo and 1 N; N to 1 Mo (×2); N to 2 Mo", "Mo((CH3)3CN)(NH)*": "Mo to 4 Mo; N to 1 Mo (×2)", "(CH3)3CN*": "N to 4 Mo"}, "along_the_path": {"before": {"eV_against_the_top_on_the_structures_mesh": -1.02, "parting_Mo1–N15_Å": 1.91, "bonded": "Mo to 4 Mo; N to 1 Mo (×3)"}, "top": {"eV_against_the_top_on_the_structures_mesh": 0.0, "parting_Mo1–N15_Å": 2.73, "bonded": "Mo to 3 Mo; H to 1 Mo; N to 2 Mo; N to 1 Mo (×2)"}, "after": {"eV_against_the_top_on_the_structures_mesh": -0.94, "parting_Mo1–N15_Å": 3.91, "bonded": "Mo to 4 Mo; N to 4 Mo; N to 1 Mo (×2)"}}, "at_the_top": {"bonds_to_the_slab_Å": {"Mo1–Mo(s)": [2.43, 2.75, 2.91], "H5–Mo(s)": [2.15], "N15–Mo(s)": [2.1, 2.15], "N29–Mo(s)": [2.01], "N30–Mo(s)": [2.08]}, "own_bonds_Å": {"C2–C6": 1.54, "C6–C7": 1.54, "C6–C11": 1.53, "C6–N15": 1.48, "C16–C20": 1.54, "C20–C21": 1.54, "C20–C25": 1.54, "Mo1–N29": 1.94, "C20–N29": 1.47, "Mo1–N30": 1.91}, "bader_charge_e": -1.46, "bader_charges_e": {"Mo1": 1.12, "C2": -0.02, "C6": 0.36, "C7": 0.02, "C11": 0.01, "N15": -1.13, "C16": 0.01, "C20": 0.38, "C21": 0.01, "C25": 0.02, "N29": -1.15, "N30": -1.23}, "work_function_eV": {"clean": 4.16, "with_it": 3.37}, "d_band_centre_of_the_bonded_atoms_when_clean_eV": -0.34, "largest_move_of_a_slab_atom_Å": 0.34, "wavenumbers_cm-1": "106i 50 68 77 82 101 114 127 159 178 189 200 211 218 225 238 264 284 292 334 334 354 355 388 391 424 436 464 483 496 505 519 525 611 674 746 753 773 847 865 877 892 894 912 922 966 984 986 996 1010 1113 1155 1160 1185 1189 1191 1293 1297 1315 1329 1345 1354 1383 1395 1404 1414 1416 1420 1422 1429 1439 1442 1447 1484 2738 2752 2765 2853 2896 2930 2944 2953 2966 2967 2973 2995 2998 3003 3018 3021 3022 3027 3370", "structure_Å": "Mo1 0.00 0.00 1.71; C2 -3.12 -1.63 2.53; H3 -3.39 -2.05 3.51; H4 -2.09 -1.94 2.30; H5 -3.85 -2.13 1.85; C6 -3.28 -0.10 2.51; C7 -2.61 0.47 3.78; H8 -1.54 0.19 3.79; H9 -2.67 1.57 3.78; H10 -3.06 0.08 4.70; C11 -4.78 0.23 2.62; H12 -4.97 1.31 2.51; H13 -5.19 -0.12 3.58; H14 -5.39 -0.32 1.85; N15 -2.65 0.54 1.34; C16 2.36 3.42 2.73; H17 2.19 4.13 1.88; H18 3.18 2.74 2.49; H19 2.65 4.04 3.59; C20 1.05 2.66 3.02; C21 1.26 1.79 4.27; H22 0.33 1.24 4.51; H23 1.53 2.40 5.14; H24 2.06 1.05 4.09; C25 -0.08 3.67 3.25; H26 0.15 4.34 4.10; H27 -0.22 4.30 2.35; H28 -1.03 3.15 3.46; N29 0.68 1.81 1.88; N30 0.74 -1.74 1.93; H31 1.32 -2.19 2.65; Mo(s) -1.40 -0.13 -0.27; Mo(s) 0.81 -2.12 -0.11; Mo(s) 0.84 1.88 -0.12; Mo(s) -3.50 -2.31 -0.27; Mo(s) -3.45 1.79 -0.15"}}, "notes": ["Whatever has over nine atoms other than H is in a wider cell than the rest. Each energy is taken against its own cell's clean slab."], "doubts": ["Some of these results are doubtful; see the notes after them."], "notes_on_the_results": {"doubts": ["Mo((CH3)3CN)(NH)* had the program's warning on its electronic state: density in vacuum.", "The top had the program's warning on its electronic state: density in vacuum."]}, "run_times": ["a search for a fragment's poses with the learned potential PET-MAD (193 atoms): 1,747 s on 16 vCPUs (Intel Xeon).", "a search for a step's saddles with the learned potential PET-MAD (193 atoms): 4,561 s on 16 vCPUs (Intel Xeon).", "rev-vdW-DF2 search for a saddle and its ends in our DFT code, with the learned potential PET-MAD choosing the steps, 2 runs (193 atoms): 2,741 to 4,253 s each on 16 vCPUs (AMD EPYC).", "rev-vdW-DF2 relaxation of a slab in our DFT code (162 atoms): 446 s on 16 vCPUs (Intel Xeon).", "rev-vdW-DF2 single point on a slab in our DFT code, with a search for lower electronic states, 3 runs (162 to 193 atoms): 73 to 807 s each on 16 vCPUs (AMD EPYC, Intel Xeon).", "r²SCAN+rVV10 single point on a slab in our DFT code, with a search for lower electronic states, 2 runs (162 to 193 atoms): 229 to 341 s each on 16 vCPUs (AMD EPYC).", "optB88-vdW single point on a slab in our DFT code, with a search for lower electronic states, 2 runs (162 to 193 atoms): 88 to 225 s each on 16 vCPUs (Intel Xeon).", "RPBE single point on a slab in our DFT code, with a search for lower electronic states, 2 runs (162 to 193 atoms): 68 to 167 s each on 16 vCPUs (AMD EPYC, Intel Xeon).", "searches for saddles and their ends with a learned potential, and not DFT (193 atoms): 40 s on one shared H100.", "rev-vdW-DF2 force constants of an adsorbate by finite differences in our DFT code, 6 runs (193 atoms): 1,427 to 6,636 s each on 16 vCPUs (AMD EPYC, Intel Xeon)."]}